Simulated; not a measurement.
{"formula": "Tl3AgMg2F9", "space_group": "C2/m", "property": "effective masses", "method": {"name": "r²SCAN without spin–orbit coupling or phonons, as the bare bands' conductivity masses, averaged over each edge's carriers at 300 K", "program": "The DFT code and BoltzTraP2 26.3.1"}, "notes": ["A carrier's mass is the harmonic mean over directions.", "The distance to the next band is the least at one k-point, among the states within 0.1 eV of the edge.", "The moments are held in their order, which a real crystal may have lost at 300 K. Another order, even of nearly the same energy, can halve or double a heavy mass.", "Values are capped at 50 mₑ. A heavier mass is only rough, and the interpolation's noise can make it far too light.", "The remaining notes are on the crystal's structure and ground state.", "r²SCAN can choose the wrong magnetic order, or give one to a crystal that really has none."], "caution": "Some of these results are doubtful; see the notes after them.", "structure": {"cell": {"a": 10.141, "b": 5.914, "c": 7.271, "beta": 92.33}, "sites": [["Tl", "2a", 0, 0, 0], ["Tl", "4i", 0.3357, 0, 0.3408], ["Ag", "2c", 0, 0, 0.5], ["Mg", "4i", 0.3317, 0, 0.8491], ["F", "2b", 0, 0.5, 0], ["F", "4e", 0.25, 0.25, 0], ["F", "4i", 0.1636, 0, 0.6806], ["F", "8j", 0.0995, 0.2637, 0.3163]], "relaxed_in": "r²SCAN", "starting_structure": "a calculated one from the Alexandria database"}, "values": {"electron_mass_mₑ": 18, "electron_masses_by_direction_mₑ": {"along b": 10, "at 20° from [101]": 15, "along [10−1]": "over 50"}, "electron_density_of_states_mass_mₑ": 9.0, "effective_density_of_conduction_states_at_300_K_per_cm3": 6.7e+20, "distance_to_the_next_conduction_band_of_its_spin_eV": 3.92, "hole_mass_mₑ": 2.0, "hole_masses_by_direction_mₑ": {"at 10° from [101]": 0.85, "at 24° from c": 5.4, "along b": 7.5}, "hole_density_of_states_mass_mₑ": 3.7, "effective_density_of_valence_states_at_300_K_per_cm3": 1.8e+20, "distance_to_the_next_valence_band_of_its_spin_eV": 0.11}, "ground_state": {"method": "r²SCAN", "program": "dft", "energy_above_hull_meV_per_atom": 50, "magnetic_order": "antiferromagnetic"}, "notes_on_the_results": {"notes": ["Electrons: 10.4 mₑ along b, 14.7 at 20° from [101] and 220 along [10−1], with a harmonic mean of 17.8. Their density-of-states mass, with all bands and valleys, is 8.96 mₑ. At the edge's own wavevector, the next band of its spin lies 4.05 eV higher. Among the states within 0.1 eV of the edge, that vertical distance falls to about 3.92 eV.", "The gap of these bands, 0.46 eV, is well under HSE06's, 1.48, so their edges may be other states than the real ones, or have other shapes.", "The magnetic cell is twice as large as the crystal's primitive cell. That folds the bands, so the next band can be the same one, brought from another wavevector.", "The remaining notes are on the crystal's structure and ground state.", "The crystal's relaxation began in space group P-3m1 with 15 atoms in the primitive cell, and didn't keep that symmetry.", "The ground state's band edges weren't searched for again with spin–orbit coupling, so its gap with that may be too wide.", "Without a U, the gap in r²SCAN of a compound with moments on an open d shell can be several times too narrow."], "on_the_method": {"known_error": "We have no test on magnets or on bands as narrow as its electrons', whose masses depend strongly on the functional, and whose real carriers often hop as small polarons."}}, "run_times": {"this_property": ["r²SCAN single point with band energies, 5 runs (30 atoms, 108 k-points, spin-polarised): from 1.7 min (bands at 40 k-points) to 3.2 min (bands at 320 k-points) on 16 vCPUs (Intel Xeon), summing to 12 min.", "BoltzTraP2, band interpolation and Boltzmann transport (30 atoms, 14 bands, 547 irreducible k-points): 8 s on 4 vCPUs (AMD EPYC).", "Together these used 3.1 vCPU-hours."]}}